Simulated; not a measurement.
{"reaction": "Ru(CO)4(SMe2) → Ru(CO)4 + Me2S", "what": "Loss of SMe2 from tetracarbonyl(dimethyl sulfide)ruthenium as a neutral molecule, in the gas", "ligands": {"CO": "carbonyl", "SMe2": "dimethyl sulfide"}, "about": "Each species is calculated as one uncharged molecule in vacuum, in its lowest form found, whatever its form in a real solid, liquid or vapour. Molecules are chosen to fill series, and some have never been made.", "series": ["Loss of L from Ru(CO)4L as a neutral molecule, in the gas"], "method": {"program": "The DFT code, in Gaussian basis sets, with all electrons and scalar relativity (X2C).", "structures": "Shapes, conformers and spins were searched with the learned potential OrbMol-v2. The lowest few of each spin were then relaxed in PBE0-D3(BJ), which also gave the harmonic vibrations. That used x2c-TZVPPall on C and H, and the energies' basis on other atoms.", "energies": "Single points on those structures, each with a search for lower electronic states, in x2c-TZVPPall (quadruple zeta from K on) with added diffuse functions, and with no counterpoise correction. Open shells are unrestricted, and so is a singlet where that lowers it. Each species has the spin that is lowest in ωB97M-V, which is the main method. ωB97M(2) is a double hybrid. Its second-order term can fail badly for a partly filled d shell, above all in the first row.", "CCSD(T)": "On restricted Hartree–Fock orbitals, in x2c-TZVPPall, plus MP2's change on going to x2c-QZVPPall with added diffuse functions. Hf to Hg instead have cc-pwCVTZ-PP and cc-pwCVQZ-PP, with core potentials. The valence is correlated, with any shells just under it, and the rest is frozen. It isn't extrapolated to a complete basis.", "thermal_terms": "An ideal gas at 1 bar, of rigid rotors with PBE0-D3(BJ)'s unscaled harmonic vibrations. The entropy of modes under about 100 cm⁻¹ is damped by Grimme's formula. Only one conformer counts, so entropies and free energies of floppy molecules are rough. All the methods share these terms, and the spin–orbit shift.", "charges_and_bond_orders": "Intrinsic charges and spin populations come from the DFT code's own form of intrinsic atomic orbitals, and bond orders are Wiberg–Mayer indices in similar orbitals.", "spin_orbit_coupling": "Its shift is that of self-consistent two-component PBE0, in a triple-zeta basis with spin–orbit core potentials on heavy atoms. A light degenerate radical has its first-order lowering instead, and a free F, Cl or Br atom has its hydride's shift plus that lowering (an atom's from the DFT code's built-in PBE atom)."}, "check_against_measurements": "On 25 measured binding enthalpies of neutral ligands (mostly CO on transition metals, and amines and ethers on group 13), ωB97M-V is off by a mean of 13 kJ/mol (12%), and misses the marks that were set beforehand. Its changes between like molecules are 52% off, and 23 of the 27 clear ones have the right sign. The other methods' mean errors are PBE0-D3(BJ) 14% (a miss), r²SCAN-D4 17% (a miss), ωB97M(2) 27% (a miss), CCSD(T) 9.9% on 18. CCSD(T)'s leaves out 2 cases with a free Cu atom or opposed spins, withheld by a rule made after this check showed that such values can be far off.", "check_of_the_search": "Of 139 random reactions that were searched again, with 2.5 times the effort and other random starts, 0 of 263 species and 2 of 32 saddles came out over 4 kJ/mol lower. The largest fall in a barrier was 41 kJ/mol (13%). The reaction enthalpies moved by a mean of 0.1 kJ/mol (0.04%). That leaves out 1 whose repeat hadn't ended.", "products_less_reactants": {"enthalpy_at_298_K_kJ_per_mol": {"ωB97M-V": 104.6, "PBE0-D3(BJ)": 111.3, "r²SCAN-D4": 113.0, "ωB97M(2)": 119.3, "CCSD(T)": 106.8}, "agreement": "The 5 values agree on its sign. They span 15 kJ/mol, or 14% of ωB97M-V's.", "its_parts_kJ_per_mol": {"ωB97M-V electronic energy": 110.7, "spin–orbit shift": 0.0, "PBE0-D3(BJ) zero-point energy": -6.0, "heating to 298 K": -0.1}, "PBE0-D3(BJ)_entropy_at_298_K_J_per_mol_K": 172, "ωB97M-V_Gibbs_energy_at_1_bar_kJ_per_mol": {"298 K": 53, "500 K": 17, "700 K": -19}, "D3(BJ)_dispersion's_part_of_PBE0's_value_kJ_per_mol": 24.3}, "the_broken_bond_in_PBE0-D3(BJ)": {"ligand": "SMe2", "distances_Å": {"Ru–S": 2.419}, "bond_order": 0.39, "relaxed_force_constant_N_per_m": 127, "ligand's_intrinsic_charge_e": 0.3, "ligand's_Bader_charge_e": 0.2, "electronic_energy_to_part_the_unrelaxed_fragments_kJ_per_mol": 192, "their_relaxation_afterwards_kJ_per_mol": {"the rest": -73, "the ligand": -1}}, "ceilings_on_the_rate": {"method": "A rough ceiling, as no path was searched: the equilibrium constant, times the rate at which the two products would rejoin if every collision of hard spheres 5 Å across did so, and at most kT/h. A barrier to rejoining, a change of spin or the need to line up makes the real rate lower, perhaps by powers of ten. It's the forward rate alone, in the high-pressure limit, so a small molecule at a reactor's pressure can be far slower, and a surface far faster. The rates aren't checked against measurements, and an error of 10 kJ/mol changes one 8-fold at 300 °C. The methods share their entropies, whose error can be tenfold too, and isn't in the spread.", "200 °C": {"log10_of_the_rate_per_s": {"ωB97M-V": 7.3, "PBE0-D3(BJ)": 6.6, "r²SCAN-D4": 6.4, "ωB97M(2)": 5.7, "CCSD(T)": 7.1}, "spread_across_methods_in_powers_of_ten": 1.6, "in_ωB97M-V": {"set_by": "the products' parting", "ΔH_kJ_per_mol": 102, "log10_of_the_prefactor_of_exp(−ΔH/RT)_per_s": 18.6}}, "300 °C": {"log10_of_the_rate_per_s": {"ωB97M-V": 9.4, "PBE0-D3(BJ)": 8.7, "r²SCAN-D4": 8.6, "ωB97M(2)": 8.0, "CCSD(T)": 9.2}, "spread_across_methods_in_powers_of_ten": 1.3, "in_ωB97M-V": {"set_by": "the products' parting", "ΔH_kJ_per_mol": 101, "log10_of_the_prefactor_of_exp(−ΔH/RT)_per_s": 18.5}}, "400 °C": {"log10_of_the_rate_per_s": {"ωB97M-V": 10.8, "PBE0-D3(BJ)": 10.2, "r²SCAN-D4": 10.1, "ωB97M(2)": 9.6, "CCSD(T)": 10.6}, "spread_across_methods_in_powers_of_ten": 1.1, "in_ωB97M-V": {"set_by": "the products' parting", "ΔH_kJ_per_mol": 99, "log10_of_the_prefactor_of_exp(−ΔH/RT)_per_s": 18.4}}}, "species": [{"species": "Ru(CO)4(SMe2)", "name": "tetracarbonyl(dimethyl sulfide)ruthenium", "formula": "C6H6O4RuS", "spin": "singlet", "spins_tried": ["singlet", "triplet"], "starts_relaxed": {"by the learned potential": 30, "by DFT, until clearly higher": 7}, "in_PBE0-D3(BJ)": {"bonds_to_the_centre": [{"ligand": "CO", "count": 3, "distances_Å": {"Ru–C": 1.933}, "bond_order": 0.82, "relaxed_force_constant_N_per_m": 232, "ligand's_intrinsic_charge_e": -0.22}, {"ligand": "CO", "count": 1, "distances_Å": {"Ru–C": 1.885}, "bond_order": 0.97, "relaxed_force_constant_N_per_m": 315, "ligand's_intrinsic_charge_e": -0.07}, {"ligand": "SMe2", "count": 1, "distances_Å": {"Ru–S": 2.419}, "bond_order": 0.39, "relaxed_force_constant_N_per_m": 127, "ligand's_intrinsic_charge_e": 0.3}], "angles_degrees": {"C–Ru–C": [91, 117, 121, 122], "C–Ru–S": [88, 89, 90, 180]}, "centre's_charge_e": {"intrinsic": 0.45, "Bader": 0.67}, "dipole_moment_D": 4.99, "highest_filled_level_eV": -6.29, "orbital_gap_eV": 4.89, "zero_point_energy_kJ_per_mol": 291.0, "entropy_at_298_K_J_per_mol_K": 520, "strongest_harmonic_infrared_bands_[cm⁻¹,km/mol]": [[599, 156], [2046, 1289], [2061, 1294], [2086, 430], [2159, 477]], "atoms_Å": "Ru 0.000 0.000 0.000; C -0.707 0.386 -1.758; O -1.110 0.627 -2.800; C 0.778 -1.750 0.264; O 1.254 -2.778 0.421; C 1.676 0.725 -0.469; O 2.687 1.171 -0.744; C -0.163 1.260 1.449; O -0.281 2.000 2.315; C -2.102 -1.363 2.336; S -2.150 -0.937 0.593; C -3.339 0.406 0.646; H -3.084 -1.725 2.642; H -1.367 -2.157 2.450; H -1.803 -0.504 2.934; H -4.302 0.019 0.978; H -2.992 1.200 1.306; H -3.428 0.791 -0.368"}}, {"species": "Ru(CO)4", "name": "tetracarbonylruthenium", "formula": "C4O4Ru", "spin": "singlet", "spins_tried": ["singlet", "triplet"], "starts_relaxed": {"by the learned potential": 22, "by DFT, until clearly higher": 2}, "in_PBE0-D3(BJ)": {"bonds_to_the_centre": [{"ligand": "CO", "count": 2, "distances_Å": {"Ru–C": 1.939}, "bond_order": 0.83, "relaxed_force_constant_N_per_m": 220, "ligand's_intrinsic_charge_e": -0.02}, {"ligand": "CO", "count": 2, "distances_Å": {"Ru–C": 1.909}, "bond_order": 0.94, "relaxed_force_constant_N_per_m": 242, "ligand's_intrinsic_charge_e": -0.09}], "angles_degrees": {"C–Ru–C": [92, 141, 168]}, "centre's_charge_e": {"intrinsic": 0.21, "Bader": 0.61}, "dipole_moment_D": 0.98, "highest_filled_level_eV": -6.85, "orbital_gap_eV": 3.72, "zero_point_energy_kJ_per_mol": 86.2, "entropy_at_298_K_J_per_mol_K": 409, "strongest_harmonic_infrared_bands_[cm⁻¹,km/mol]": [[395, 57], [592, 73], [613, 57], [2081, 1860], [2114, 2172]], "atoms_Å": "Ru 0.000 0.000 0.000; C -1.089 0.712 1.438; O -1.777 1.059 2.270; C 1.419 -0.431 1.202; O 2.346 -0.505 1.862; C -0.561 1.379 -1.195; O -0.722 2.298 -1.850; C 0.827 -1.002 -1.440; O 1.247 -1.646 -2.273"}}, {"species": "Me2S", "name": "dimethyl sulfide", "formula": "C2H6S", "smiles": "CSC", "spin": "singlet"}], "run_times": ["search over shapes, conformers and spins, with the learned potential OrbMol-v2, 3 runs (9 to 18 atoms): 14 to 106 s each on 4 vCPUs (AMD EPYC).", "PBE0-D3(BJ) relaxations and vibrations, in the DFT code (18 atoms): 1,605 s on 8 vCPUs (AMD EPYC).", "single points in four functionals, with PBE0's charges and bond orders, in the DFT code (18 atoms): 172 s on 8 vCPUs (AMD EPYC).", "PBE0-D3(BJ) relaxations and vibrations, in the DFT code, 2 runs (9 atoms): 12 to 430 s each on 4 vCPUs (AMD EPYC).", "single points in four functionals, with PBE0's charges and bond orders, in the DFT code, 3 runs (9 atoms): 29 to 379 s each on 4 vCPUs (AMD EPYC, Intel Xeon).", "PBE0-D3(BJ) relaxation along soft imaginary modes, and vibrations, in the DFT code (9 atoms): 1,158 s on 4 vCPUs (Intel Xeon).", "PBE0 single points without and with spin–orbit coupling, in the DFT code (18 atoms): 17 s on 8 vCPUs (AMD EPYC).", "CCSD(T) in a triple-zeta basis, and MP2 in a quadruple-zeta one, in the DFT code (18 atoms): 27 s on one H200.", "PBE0 single points without and with spin–orbit coupling, in the DFT code, 2 runs (9 atoms): 4 to 28 s each on 4 vCPUs (AMD EPYC, Intel Xeon).", "CCSD(T) in a triple-zeta basis, and MP2 in a quadruple-zeta one, in the DFT code (9 atoms): 117 s on 16 vCPUs (AMD EPYC).", "CCSD(T) in a triple-zeta basis, and MP2 in a quadruple-zeta one, in the DFT code (9 atoms): 10 s on 8 vCPUs (AMD EPYC).", "PBE0-D3(BJ) single points of the two unrelaxed fragments, in the DFT code (9 atoms): 32 s on 8 vCPUs (Intel Xeon)."]}